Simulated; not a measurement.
{"formula": "Au4Zn3", "space_group": "R-3", "property": "Bader charges", "method": {"name": "r²SCAN, with Bader's analysis of the density", "program": "our DFT code", "known_error": "In our tests on over 100 crystals, our DFT code's and VASP's mean charges of an element differed by 0.01 e in the median, and by about 0.3 e at most, in perchlorates, where our DFT code's match a calculation with all the electrons."}, "notes": ["Sites are numbered by element in the order of the structure's list, and are given only where an element's atoms differ by 0.05 e or more.", "A Bader charge is not an oxidation state: in a salt it's usually smaller, and in an alloy it also counts how the atoms share the space.", "Our own script averages the atoms' charges, and gives any maximum of the density on a bond between two like atoms of a non-metal or metalloid to those atoms.", "Electrons between the atoms, as in an electride, count as an atom's unless the density has a maximum there.", "The values leave out spin–orbit coupling."], "structure": {"cell": {"a": 11.865, "c": 5.498}, "sites": [["Au", "3a", 0, 0, 0], ["Au", "3b", 0, 0, 0.5], ["Au", "18f", 0.051, 0.2526, 0.1848], ["Zn", "18f", 0.0501, 0.2316, 0.6908]], "relaxed_in": "r²SCAN", "starting_structure": "a calculated one from the Alexandria database"}, "values": {"mean_charges_e": {"Au": -0.49, "Zn": 0.65}, "charges_of_unlike_sites_e": {"Au1": -0.21, "Au2": -0.49, "Au3": -0.53}, "mean_basin_volumes_Å3": {"Au": 19.5, "Zn": 11.3}}, "ground_state": {"method": "r²SCAN", "program": "our DFT code", "energy_above_hull_meV_per_atom": 15, "magnetic_order": "none"}, "run_times": {"this_property": ["Our DFT code, r²SCAN single point with Bader charges (14 atoms, 490 k-points): 24 s on 16 vCPUs (AMD EPYC)."]}}